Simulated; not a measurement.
{"formula": "Y6AsTe3S2", "space_group": "C2/m", "property": "optical response and colour of a metal", "method": {"name": "r²SCAN+rVV10", "program": "dft", "known_error": "In our tests on 21 metals, its reflectance near 633 nm missed the measured one by 4 percentage points in the median, but by 19 to 28 in copper, TiN and AuAl₂, and in an earlier test by 38 in VN."}, "notes": ["The spectrum is that of independent particles, without local fields or spin–orbit coupling. The free electrons' damping isn't calculated, but taken as 0.1 eV. The transitions between bands are smeared by 0.1 eV, and their lifetimes, which would smooth peaks and dips, are left out.", "A reflectance is a flat surface's at normal incidence, and the colour is that of its mirror reflection in daylight. They and ε are means over polarisations. The film is free-standing and has that mean ε, and the sunlight is AM1.5G. The sphere is far smaller than the wavelength, and a value for a range is a mean over photon energy. The dip is the lowest clear local minimum from 390 to 750 nm, and its place is only rough.", "The lowest plasmon is taken as the first energy at which ε₁ rises through zero with an ε₂ under 2, or under 5 if that zero is sharp. The strongest peak of energy loss can lie far higher. Over 8 eV ε₁ often grazes zero, so the plasmon can be many eV wide, and another zero could have counted. Its energy hasn't been tested against measurement."], "structure": {"cell": {"a": 7.105, "b": 12.31, "c": 7.363, "beta": 108.79}, "sites": [["Y", "4i", 0.2688, 0, 0.7925], ["Y", "8j", 0.2385, 0.169, 0.2088], ["As", "2a", 0, 0, 0], ["Te", "2d", 0, 0.5, 0.5], ["Te", "4h", 0, 0.1652, 0.5], ["S", "4g", 0, 0.3331, 0]], "relaxed_in": "r²SCAN+rVV10", "starting_structure": "a calculated one from the Alexandria database"}, "values": {"unscreened_plasma_energy_of_free_electrons_eV": 3.01, "least_unscreened_plasma_energy_over_polarisations_eV": 1.94, "polarisation_of_plasmon_and_onset": "in the direction in which the crystal conducts best", "lowest_plasmon_eV": 16.52, "interband_onset_eV": null, "reflectance_percent": {"450 nm": 22, "550 nm": 33, "633 nm": 43, "650 nm": 45}, "permittivity_at_633_nm": {"ε1": -0.73, "ε2": 11}, "dip_in_reflectance": {"wavelength_nm": 420, "reflectance_percent": 21}, "interband_ε2": {"0.5 eV": 49, "0.75 eV": 37, "1 eV": 11, "1.25 eV": 5.7, "1.5 eV": 7.0, "2 eV": 9.9, "3 eV": 4.2, "5 eV": 8.1}, "plasmonic_quality_−ε1/ε2_at_633_nm": 0.07, "colour_CIELAB": {"L*": 65, "a*": 4, "b*": 16, "C*": 17}, "sunlight_absorbed_by_an_opaque_piece_percent": 52, "daylight_through_a_10_nm_film_percent": 49, "width_of_hyperbolic_range_eV": 0.75, "absorption_of_a_small_sphere_in_water_um2_per_um3": {"400 to 700 nm": 23, "700 to 1350 nm": 11}, "mean_interband_ε2_from_800_to_2500_nm": 20}, "ground_state": {"method": "r²SCAN+rVV10", "program": "dft", "energy_above_hull_meV_per_atom": 31, "magnetic_order": "none"}, "notes_on_the_results": {"notes": ["The free electrons' plasma energy is 3.01 eV (3.5 along b, 3.4 along a and 1.9 perpendicular to the ab plane). The plasmon is given for light polarised in the direction in which the crystal conducts best. That polarisation's ε₁ first rises through zero at 2.10 eV, but with an ε₂ of 4.6 that is too damped to count as a plasmon. With such a loss a zero counts only if its width is under a fifth of its energy, and this one's width is 1.83 eV. The lowest zero that is sharp, or has little loss, is the plasmon at 16.52 eV.", "Up to 8 eV, the mean ε₂ of the transitions between bands has local peaks of 52 at 0.6 eV, 14 at 1.8 eV and 8.2 at 4.5 eV. For light polarised in the direction in which the crystal conducts best, the ε₂ of the transitions between bands is already over 1 at 0.3 eV, the lowest energy that is looked at, so no onset is given. A clear window, in which it stays under 1 just above the plasmon, is looked for only where the plasmon lies under 5 eV.", "At 633 nm, by axis, ε is −1.1 + 4.7i at 3° from a, −0.96 + 4.9i along b and −0.09 + 23i nearly perpendicular to the ab plane. Depending on the polarisation, the reflectance runs from 36 to 56%, a contrast of 20 points.", "Between 0.5 and 5 eV, a small sphere of it in water absorbs with its most prominent peak at 1.95 eV, where its cross-section for each volume is 26 μm² per μm³ and ε is −1.2 + 4.6i for the polarisation that absorbs most. By 5 eV that cross-section has risen further, to 39. The sphere's plasmon needs ε₁ near −3.5 and a small ε₂.", "From 0.80 eV to 1.55 eV the crystal is hyperbolic: ε₁ is negative for one polarisation and positive for another, and in both larger in size than ε₂. The loss matters least at 1.20 eV, where ε is −17 + 8.0i along b and 17 + 3.5i perpendicular to the ab plane. Its lower end is set by the negative ε₁, and just beyond it ε is −44 + 45i along b. Its upper end is set by the negative ε₁, and just beyond it ε is −4.7 + 4.8i along b."]}, "run_times": {"this_property": ["r²SCAN+rVV10 single point with independent-particle optics (12 atoms, 200 k-points, 100-point k-mesh for the optics, 186 bands, k·p interpolation between the k-points): 56 s on 16 vCPUs (AMD EPYC)."]}}